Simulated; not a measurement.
{"formula": "Ag2TaNbO6", "space_group": "P2_12_12", "property": "effective masses", "method": {"name": "r²SCAN without spin–orbit coupling or phonons, as the bare bands' conductivity masses, averaged over each edge's carriers at 300 K", "program": "The DFT code and BoltzTraP2 26.3.1", "known_error": "We have no test on bands as narrow as its holes', whose masses depend strongly on the functional, and whose real carriers often hop as small polarons, while in our tests the electrons' masses of 12 semiconductors were 8% off HSE06's."}, "notes": ["A carrier's mass is the harmonic mean over directions.", "The distance to the next band is the least at one k-point, among the states within 0.1 eV of the edge.", "Spin–orbit coupling on its heavy atoms can change the masses markedly.", "Coordinates of k are in the reciprocal axes of the conventional cell.", "The remaining notes are on the crystal's structure and ground state.", "r²SCAN puts Cu's and Ag's filled d levels too high, so such a compound's gap is typically 0.8 to 1.5 eV too narrow, and can close."], "caution": "The crystal's structure or ground state is in some doubt; see the notes after the results.", "structure": {"cell": {"a": 5.608, "b": 15.649, "c": 5.544}, "sites": [["Ag", "2a", 0, 0, 0.2442], ["Ag", "2b", 0, 0.5, 0.2453], ["Ag", "4c", 0.0201, 0.2503, 0.2418], ["Ta", "4c", 0.0198, 0.375, 0.746], ["Nb", "4c", 0.0206, 0.1251, 0.7461], ["O", "2a", 0, 0, 0.808], ["O", "2b", 0, 0.5, 0.8078], ["O", "4c", 0.0177, 0.7499, 0.6934], ["O", "4c", 0.2115, 0.3897, 0.4644], ["O", "4c", 0.2122, 0.1105, 0.4648], ["O", "4c", 0.2217, 0.6394, 0.0337], ["O", "4c", 0.2214, 0.8601, 0.0353]], "relaxed_in": "r²SCAN", "starting_structure": "a calculated one from the Alexandria database"}, "values": {"electron_mass_mₑ": 0.58, "electron_masses_by_direction_mₑ": {"along b": 0.37, "along a": 0.75, "along c": 0.88}, "electron_density_of_states_mass_mₑ": 1.7, "effective_density_of_conduction_states_at_300_K_per_cm3": 5.4e+19, "conduction_bottom_at": "zone-boundary point k = (0.5, 0, 0.5)", "distance_to_the_next_conduction_band_eV": 0.0, "hole_mass_mₑ": 6.9, "hole_masses_by_direction_mₑ": {"along b": 6.3, "along c": 7.2, "along a": 7.4}, "hole_density_of_states_mass_mₑ": 9.3, "effective_density_of_valence_states_at_300_K_per_cm3": 7.1e+20, "valence_top_at": "near k = (0.13, 0, 0.5)", "distance_to_the_next_valence_band_eV": 0.0}, "ground_state": {"method": "r²SCAN", "program": "dft", "energy_above_hull_meV_per_atom": 10, "magnetic_order": "none"}, "notes_on_the_results": {"notes": ["Two bands meet at the conduction bottom, to within 5 meV.", "The remaining notes are on the crystal's structure and ground state.", "Learned potentials relaxed some other structures of this formula and put them higher, and DFT didn't calculate them, so one may still be lower."]}, "run_times": {"this_property": ["r²SCAN single point with band energies, 6 runs (40 atoms, 18 k-points): from 46 s (bands at 33 k-points) to 4.5 min (bands at 320 k-points) on 16 vCPUs, summing to 18 min.", "r²SCAN single point with band energies (40 atoms, 18 k-points, bands at 2 k-points): 45 s on 4 vCPUs (Intel Xeon).", "BoltzTraP2, band interpolation and Boltzmann transport (40 atoms, 24 bands, 686 irreducible k-points): 16 s on 4 vCPUs (Intel Xeon).", "Together these used 5.0 vCPU-hours."]}}